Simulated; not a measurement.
{"formula": "MnSe", "space_group": "R-3m", "property": "effective masses", "method": {"name": "r²SCAN without spin–orbit coupling or phonons, as the bare bands' conductivity masses, averaged over each edge's carriers at 300 K", "program": "The DFT code and BoltzTraP2 26.3.1", "known_error": "We have no test on magnets, whose masses depend strongly on the functional."}, "notes": ["A carrier's mass is the harmonic mean over directions.", "The distance to the next band is the least at one k-point, among the states within 0.1 eV of the edge.", "Spin–orbit coupling splits a degenerate valence top, and can make the holes' density-of-states mass lighter.", "The moments are held in their order, which a real crystal may have lost at 300 K. Another order, even of nearly the same energy, can halve or double a heavy mass.", "Values are capped at 50 mₑ. A heavier mass is only rough, and the interpolation's noise can make it far too light.", "The remaining notes are on the crystal's structure and ground state.", "The competing phase MnSe in space group F-43m has its ions in tetrahedra, and isn't the usual form, which is rock salt.", "r²SCAN can choose the wrong magnetic order, or give one to a crystal that really has none."], "caution": "Some of these results are doubtful; see the notes after them.", "structure": {"cell": {"a": 3.82, "c": 28.192}, "sites": [["Mn", "3a", 0, 0, 0], ["Mn", "6c", 0, 0, 0.1112], ["Se", "3b", 0, 0, 0.5], ["Se", "6c", 0, 0, 0.2778]], "relaxed_in": "r²SCAN", "starting_structure": "a calculated one from the Alexandria database"}, "values": {"electron_mass_mₑ": 1.1, "electron_masses_by_direction_mₑ": {"in the ab plane": 0.71, "along c": "over 50"}, "electron_density_of_states_mass_mₑ": 3.1, "effective_density_of_conduction_states_at_300_K_per_cm3": 1.4e+20, "distance_to_the_next_conduction_band_of_its_spin_eV": 0.11, "hole_mass_mₑ": 0.49, "hole_masses_by_direction_mₑ": {"in the ab plane": 0.43, "along c": 0.67}, "hole_density_of_states_mass_mₑ": 0.83, "effective_density_of_valence_states_at_300_K_per_cm3": 1.9e+19, "distance_to_the_next_valence_band_of_its_spin_eV": 0.0}, "ground_state": {"method": "r²SCAN", "program": "dft", "energy_above_hull_meV_per_atom": 23, "magnetic_order": "antiferromagnetic"}, "notes_on_the_results": {"notes": ["Electrons: 0.71 mₑ in the ab plane and 56 along c, with a harmonic mean of 1.05. Their density-of-states mass, with all bands and valleys, is 3.10 mₑ. At the edge's own wavevector, the next band of its spin lies 0.15 eV higher. Among the states within 0.1 eV of the edge, that vertical distance falls to about 0.11 eV.", "Two bands of one spin meet at the valence top, to within 5 meV.", "The gap of these bands, 1.21 eV, is well under HSE06's, 2.14, so their edges may be other states than the real ones, or have other shapes.", "The magnetic cell is twice as large as the crystal's primitive cell. That folds the bands, so the next band can be the same one, brought from another wavevector.", "The remaining notes are on the crystal's structure and ground state.", "The crystal lies 23 meV per atom above another structure of this formula, a measured one (COD 1010117) in space group F-43m.", "Without a U, the gap in r²SCAN of a compound with moments on an open d shell can be several times too narrow."]}, "run_times": {"this_property": ["r²SCAN single point with band energies, 6 runs (12 atoms, 196 k-points, spin-polarised): from 17 s (bands at 132 k-points) to 86 s (bands at 248 k-points) on 16 vCPUs, summing to 5.0 min.", "BoltzTraP2, band interpolation and Boltzmann transport (12 atoms, 14 bands, 512 irreducible k-points): 32 s on 4 vCPUs (AMD EPYC).", "Together these used 81 vCPU-minutes."]}}